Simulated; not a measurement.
{"material": "amorphous SiO₂/largely crystalline HfO₂ with an oxide layer of 50% Ca and 50% Sm", "family": "dipole layers between amorphous silica and largely crystalline hafnia", "design": {"dopant": "Sm", "codopant": "Ca", "share": 50}, "added_cations_1e14_per_cm2": {"Ca": 3.63, "Sm": 3.63}, "method": "Learned potentials made this structure. NEP89 quenched the two films, and PET-MAD relaxed them, and then, with every mass set to 25 u, melted the middle of the stack at 5000 K, held it at 3200 K for 4.5 ps, cooled it to 1400 K in 9 ps and then to 100 K, and relaxed it. r²SCAN in our DFT code at 500 eV (PAW, Γ point, dipole correction) then relaxed it for up to 12 steps, towards 0.12 eV/Å. Atoms tagged 0 stayed where the potentials put them, and those tagged 2 moved as one body. The undoped stacks' and crystalline oxides' values were calculated beforehand in our DFT code, with the same PAW files. A threshold shift is the vacuum step of a blank, which is the same stack with a layer of HfO₂, less this stack's. The learned potential is poor for open 4f shells, so it melted Y in place of Sm, and only the DFT relaxation tells the two apart. There Sm is trivalent, with its 4f electrons held in the core, so their levels are left out of the gap.", "check_against_measurements": "This method missed its check: for six elements, differences between mean shifts were 0.32 V off, where 0.25 was allowed and predicting no change gives 0.44. That supports a large change's direction, and not its size. The other quantities are unchecked. No measured shift was compared for Ca. No measured shift was compared for Sm.", "limits": "There is no silicon channel, gate metal or fixed charge, and the layer was put at the interface by hand. The potentials have no explicit long-range electrostatics. PET-MAD's energies favour large dipoles more than r²SCAN's do, so it probably exaggerates differences between layers. The slab's free faces can set its gap. The melt's height is fixed by an assumed volume for each oxide, which the added thickness mostly repeats.", "note": "This is one small glass. Its step scatters from glass to glass by 0.6 to 1.2 V, depending on the layer, so only the mean of many is a prediction. A state's shares are as our DFT code divides it among the atoms, and another division would give other shares.", "caution": "Some of these results are doubtful; see the notes after them.", "zero_of_the_shifts": "The blank only adds HfO₂ to HfO₂, which should shift nothing, yet its vacuum step lies 0.26 ± 0.05 V from that of the stack with no layer, for an unknown cause. So the zero of these shifts is unsure by about that much, and those from the blank were mostly more negative than the measured ones.", "threshold_shift_of_all_cells_V": {"mean": -0.645, "standard_error": 0.078, "cells": 128, "mean_from_the_stack_with_no_layer": -0.38}, "r2SCAN": {"vacuum_step_hafnia_less_silica_eV": -0.275, "slab_gap_eV": 3.426, "highest_filled_state_shares": {"O": 0.95, "Si": 0.0, "Hf": 0.04, "Sm": 0.0, "Ca": 0.0}, "lowest_empty_state_shares": {"O": 0.53, "Si": 0.46, "Hf": 0.0, "Sm": 0.0, "Ca": 0.0}, "threshold_shift_V": -1.015, "largest_force_left_eV_per_angstrom": 0.507, "dopants": {"Ca": {"effective_coordination_number": 4.68, "oxygen_bond_angstrom": 2.348, "share_of_its_oxygens_on_Si": 0.68, "share_of_its_oxygens_on_Hf": 0.42}, "Sm": {"effective_coordination_number": 5.75, "oxygen_bond_angstrom": 2.339, "share_of_its_oxygens_on_Si": 0.64, "share_of_its_oxygens_on_Hf": 0.5}}, "Si_O_Si_bridges": 38, "oxygens_on_one_Si": 19, "O_O_bonds": 0}, "structure_from_the_learned_potentials": {"cell_angstrom": [10.5, 10.5, 29.0], "elements": "O Si O Si O O O Si Si Si Si O O O O O O O Si O O O O O O O O Si Si O O O Si Si Si Si O O O O O Si O Si Si O O Si O O O Si Si Si O O Si O O O O O O O O O O Si Si O O Si O O O Hf Hf O O O O Hf Hf O O Hf O O O Hf Hf O Hf O O O O O O Hf Hf Hf O Hf Hf O O O O O O O O O Hf Hf Hf O O O O Hf Hf O O O Hf O O Hf O Hf Hf O Hf O O O O Hf O O O O O Sm O O Sm O O Ca Ca O O O Ca Sm Sm O O Ca", "tags": "000111001000100001110011001000101100001100001110000111111100111110111110122111221122221221111121112222111211111111122221222222111121212122122222111111111111111111", "positions_angstrom": [[5.39, 8.342, 5.882], [2.246, 3.444, 5.966], [2.34, 6.485, 7.95], [2.314, 8.592, 11.671], [8.874, 5.147, 10.602], [8.096, 0.69, 12.534], [1.194, 2.421, 5.249], [0.856, 8.887, 6.465], [7.597, 4.257, 10.131], [4.861, 2.137, 6.581], [2.404, 6.354, 6.321], [0.125, 1.775, 7.574], [9.632, 9.398, 10.439], [1.341, 10.381, 6.027], [5.27, 7.155, 8.198], [6.27, 3.005, 6.593], [5.158, 4.375, 8.441], [3.064, 1.598, 12.116], [1.696, 1.238, 11.343], [9.893, 3.904, 15.842], [3.773, 2.955, 5.674], [7.704, 4.504, 8.476], [0.144, 5.732, 14.039], [0.763, 0.224, 16.335], [3.962, 6.274, 5.952], [1.108, 8.76, 8.062], [2.459, 7.852, 10.235], [6.443, 4.4, 7.446], [5.823, 9.786, 6.496], [7.312, 9.922, 5.907], [7.292, 0.16, 10.119], [1.628, 7.661, 5.726], [8.547, 3.04, 16.098], [4.468, 2.386, 12.215], [0.986, 2.712, 8.554], [5.941, 8.342, 9.054], [6.418, 5.698, 6.453], [5.719, 9.681, 8.125], [1.727, 10.084, 11.365], [1.133, 7.852, 12.539], [4.353, 1.982, 8.132], [0.433, 1.247, 6.07], [5.031, 0.62, 6.022], [8.786, 10.09, 6.46], [0.078, 6.57, 12.664], [5.522, 8.226, 10.568], [3.636, 8.616, 12.549], [1.553, 7.498, 8.964], [9.752, 8.802, 6.197], [9.444, 0.815, 5.608], [1.853, 4.984, 5.631], [10.312, 9.422, 16.32], [10.414, 5.241, 10.124], [4.785, 8.349, 13.662], [9.488, 9.379, 14.902], [0.434, 1.666, 12.215], [7.251, 1.256, 11.287], [5.7, 1.468, 11.709], [0.121, 3.906, 9.201], [8.699, 10.322, 8.075], [7.606, 8.188, 9.195], [6.41, 5.04, 10.825], [4.209, 3.28, 10.708], [0.237, 6.61, 9.348], [1.686, 1.877, 9.791], [2.088, 3.343, 7.565], [0.63, 5.374, 11.587], [8.414, 9.632, 9.5], [4.461, 3.176, 9.188], [7.751, 2.708, 10.628], [9.129, 7.225, 12.436], [5.295, 6.881, 6.596], [6.005, 2.502, 18.169], [7.706, 0.646, 23.747], [7.377, 9.396, 21.934], [4.621, 5.92, 19.618], [7.142, 0.804, 18.316], [0.749, 4.162, 20.098], [10.146, 0.651, 23.696], [4.849, 9.402, 21.738], [0.806, 7.516, 19.992], [2.086, 4.146, 18.529], [1.015, 4.146, 22.223], [2.455, 4.145, 23.749], [4.896, 7.651, 23.696], [8.851, 5.896, 23.323], [6.487, 0.599, 16.314], [7.705, 4.146, 23.751], [2.128, 2.396, 21.935], [9.975, 2.345, 19.586], [7.219, 4.259, 18.357], [0.659, 0.742, 20.183], [4.573, 2.376, 19.619], [3.231, 5.818, 18.037], [2.456, 0.645, 23.749], [8.543, 2.43, 17.662], [1.379, 9.524, 18.544], [3.404, 7.609, 19.938], [7.378, 2.397, 21.936], [3.6, 5.895, 23.324], [3.601, 9.394, 23.323], [6.265, 4.148, 22.224], [8.596, 5.871, 17.842], [9.854, 5.933, 19.612], [10.123, 9.47, 19.589], [2.128, 9.396, 21.934], [6.666, 8.082, 16.156], [5.944, 7.618, 20.05], [3.522, 0.6, 19.369], [5.941, 5.827, 17.998], [0.897, 2.435, 18.138], [6.002, 4.217, 20.061], [6.002, 0.768, 20.084], [5.503, 9.75, 14.144], [2.194, 0.786, 17.676], [1.014, 0.646, 22.223], [8.851, 2.397, 23.324], [10.146, 4.151, 23.693], [10.1, 2.403, 21.739], [8.877, 7.743, 19.744], [7.706, 7.646, 23.748], [1.015, 7.646, 22.221], [8.851, 9.396, 23.323], [2.455, 7.645, 23.747], [10.099, 9.405, 21.737], [10.099, 5.905, 21.738], [4.552, 9.294, 19.635], [3.466, 4.118, 19.98], [8.743, 0.638, 19.551], [2.06, 7.579, 18.298], [2.128, 5.895, 21.934], [5.019, 9.409, 16.281], [6.265, 7.646, 22.223], [3.382, 2.726, 17.788], [6.264, 0.646, 22.222], [8.746, 4.108, 19.709], [7.378, 5.895, 21.937], [10.146, 7.651, 23.694], [6.045, 9.57, 18.242], [3.6, 2.395, 23.325], [4.85, 2.402, 21.74], [4.895, 4.15, 23.696], [4.896, 0.648, 23.695], [4.849, 5.905, 21.739], [8.524, 2.012, 14.87], [7.616, 10.48, 14.57], [0.732, 5.747, 18.009], [3.66, 0.489, 16.321], [7.313, 7.709, 18.221], [5.878, 7.204, 13.294], [9.187, 9.431, 17.587], [4.931, 2.312, 15.877], [10.052, 9.816, 12.486], [4.145, 7.874, 15.101], [4.694, 3.045, 13.63], [7.194, 4.009, 16.186], [10.181, 3.249, 13.596], [10.068, 6.062, 16.13], [7.09, 6.988, 11.482], [3.747, 8.677, 17.735], [0.64, 7.982, 16.547], [5.731, 6.214, 15.514]]}, "structure_after_r2SCAN": {"cell_angstrom": [10.5, 10.5, 29.0], "elements": "O Si O Si O O O Si Si Si Si O O O O O O O Si O O O O O O O O Si Si O O O Si Si Si Si O O O O O Si O Si Si O O Si O O O Si Si Si O O Si O O O O O O O O O O Si Si O O Si O O O Hf Hf O O O O Hf Hf O O Hf O O O Hf Hf O Hf O O O O O O Hf Hf Hf O Hf Hf O O O O O O O O O Hf Hf Hf O O O O Hf Hf O O O Hf O O Hf O Hf Hf O Hf O O O O Hf O O O O O Sm O O Sm O O Ca Ca O O O Ca Sm Sm O O Ca", "tags": "000111001000100001110011001000101100001100001110000111111100111110111110122111221122221221111121112222111211111111122221222222111121212122122222111111111111111111", "positions_angstrom": [[5.39, 8.342, 5.882], [2.246, 3.444, 5.966], [2.34, 6.485, 7.95], [2.284, 8.716, 11.538], [8.923, 5.247, 10.593], [8.048, 0.832, 12.421], [1.194, 2.421, 5.249], [0.856, 8.887, 6.465], [7.615, 4.382, 10.135], [4.861, 2.137, 6.581], [2.404, 6.354, 6.321], [0.125, 1.775, 7.574], [9.253, 9.18, 10.647], [1.341, 10.381, 6.027], [5.27, 7.155, 8.198], [6.27, 3.005, 6.593], [5.158, 4.375, 8.441], [3.145, 1.506, 11.988], [1.702, 1.299, 11.316], [9.429, 4.655, 15.505], [3.773, 2.955, 5.674], [7.704, 4.504, 8.476], [0.954, 5.842, 14.169], [0.509, 0.98, 15.901], [3.962, 6.274, 5.952], [1.108, 8.76, 8.062], [2.522, 7.941, 10.143], [6.443, 4.4, 7.446], [5.823, 9.786, 6.496], [7.312, 9.922, 5.907], [7.259, 0.296, 10.021], [1.628, 7.661, 5.726], [8.142, 3.734, 15.777], [4.386, 2.548, 12.05], [0.986, 2.712, 8.554], [5.941, 8.342, 9.054], [6.418, 5.698, 6.453], [5.719, 9.681, 8.125], [1.562, 10.151, 11.219], [1.152, 7.902, 12.375], [4.353, 1.982, 8.132], [0.433, 1.247, 6.07], [5.031, 0.62, 6.022], [8.786, 10.09, 6.46], [0.411, 6.47, 12.791], [5.61, 8.314, 10.582], [3.63, 8.895, 12.318], [1.553, 7.498, 8.964], [9.752, 8.802, 6.197], [9.444, 0.815, 5.608], [1.853, 4.984, 5.631], [10.252, 10.048, 16.012], [10.464, 5.222, 10.171], [4.768, 8.895, 13.462], [9.461, 9.711, 14.614], [0.502, 1.781, 12.246], [7.239, 1.422, 11.173], [5.689, 1.769, 11.495], [0.121, 3.906, 9.201], [8.699, 10.322, 8.075], [7.588, 8.195, 9.056], [6.478, 5.227, 10.842], [3.972, 3.432, 10.612], [0.284, 6.614, 9.427], [1.687, 1.892, 9.764], [2.088, 3.343, 7.565], [0.712, 5.297, 11.622], [8.294, 9.646, 9.489], [4.34, 3.228, 9.133], [7.814, 2.832, 10.554], [9.354, 6.882, 12.999], [5.295, 6.881, 6.596], [5.633, 3.311, 17.864], [7.37, 1.436, 23.422], [7.042, 10.186, 21.609], [4.313, 6.698, 19.308], [6.749, 1.619, 18.04], [0.425, 4.926, 19.754], [9.811, 1.441, 23.371], [4.514, 10.192, 21.413], [0.516, 8.294, 19.646], [1.753, 4.928, 18.188], [0.68, 4.936, 21.898], [2.12, 4.934, 23.424], [4.561, 8.44, 23.371], [8.516, 6.686, 22.998], [6.137, 1.358, 16.064], [7.37, 4.936, 23.426], [1.793, 3.186, 21.61], [9.64, 3.107, 19.244], [6.917, 5.027, 18.054], [0.344, 1.528, 19.834], [4.219, 3.169, 19.317], [2.947, 6.571, 17.734], [2.12, 1.435, 23.424], [8.171, 3.231, 17.388], [1.113, 10.303, 18.187], [3.086, 8.372, 19.65], [7.042, 3.187, 21.611], [3.265, 6.685, 22.999], [3.266, 10.184, 22.998], [5.93, 4.937, 21.899], [8.306, 6.595, 17.488], [9.562, 6.684, 19.258], [9.867, 10.216, 19.255], [1.792, 10.186, 21.609], [6.507, 8.997, 15.816], [5.611, 8.406, 19.748], [3.2, 1.378, 19.048], [5.653, 6.614, 17.689], [0.54, 3.201, 17.77], [5.683, 5.01, 19.741], [5.668, 1.587, 19.784], [5.239, 10.422, 13.84], [1.889, 1.579, 17.374], [0.679, 1.436, 21.898], [8.516, 3.186, 22.999], [9.811, 4.941, 23.368], [9.765, 3.193, 21.414], [8.619, 8.502, 19.473], [7.371, 8.436, 23.423], [0.68, 8.436, 21.896], [8.516, 10.186, 22.998], [2.12, 8.434, 23.422], [9.764, 10.195, 21.412], [9.764, 6.695, 21.412], [4.204, 10.043, 19.337], [3.125, 4.895, 19.657], [8.442, 1.338, 19.123], [1.778, 8.297, 17.969], [1.792, 6.684, 21.609], [4.675, 10.162, 16.003], [5.93, 8.436, 21.898], [3.033, 3.482, 17.461], [5.929, 1.435, 21.897], [8.42, 4.873, 19.413], [7.043, 6.685, 21.612], [9.811, 8.441, 23.369], [5.693, 10.366, 17.955], [3.265, 3.185, 23.0], [4.515, 3.192, 21.415], [4.56, 4.94, 23.371], [4.561, 1.437, 23.37], [4.514, 6.694, 21.414], [8.326, 2.518, 14.733], [7.439, 10.85, 14.536], [0.428, 6.516, 17.661], [3.344, 1.23, 16.033], [7.057, 8.508, 17.938], [6.006, 7.838, 13.249], [9.097, 10.03, 17.222], [4.66, 3.063, 15.603], [10.016, 10.072, 12.457], [4.045, 8.471, 14.876], [4.494, 3.381, 13.377], [6.77, 4.668, 15.82], [10.441, 3.28, 13.936], [9.832, 6.846, 15.57], [7.35, 7.2, 11.532], [3.48, 9.378, 17.433], [0.682, 8.699, 16.188], [5.626, 6.89, 15.347]]}, "notes_on_the_results": {"known_limit": "Where our DFT code holds a lanthanide's 4f shell in the core, it uses pslibrary's PAW files with an added f projector. That projector was set by agreement with VASP, so a repeat in VASP isn't wholly independent. "}, "run_times": ["melt and quench of 2 cells with the learned potential PET-MAD, 64 runs (162 atoms): 2,143 to 5,808 s each on 4 vCPUs (AMD EPYC, Intel Xeon).", "r²SCAN relaxation in our DFT code, 128 runs (162 atoms): 126 to 911 s each on 16 vCPUs (AMD EPYC, Intel Xeon).", "HSE06 single point in our DFT code, 4 runs (162 atoms): 661 to 1,191 s each on 16 vCPUs (AMD EPYC, Intel Xeon)."]}